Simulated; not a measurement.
{"material": "NbO on InP(001)", "family": "metallic compounds on III–V and II–VI semiconductors", "design": {"semiconductor": "InP", "face": "(001)", "contact": "NbO"}, "name": "NbO on InP(001)", "semiconductor": "InP", "semiconductor_face": "(001)", "contact": "NbO", "contact_structure": "relaxed from COD 1010410", "contact_space_group": "Pm-3m", "spin": "none, so any magnetic order is left out", "terminating_element": null, "segregated_element": null, "method": "Periodic cells of alternating semiconductor and contact, each with two interfaces and its own orientation of the contact, which takes the strain. The learned potential PET-MAD chose each cell's endings and arrangement. Our DFT code then relaxed all but the semiconductor's middle in r²SCAN (PAW, 480 eV). A barrier joins r²SCAN's Fermi level to the bulk's HSE06 band edges through the electrostatic potential in that middle, with spin–orbit coupling in the valence edge. It and the interface energy are means of the cell's two interfaces. The interface energy is against the bulk semiconductor and the strained contact, whose strain energy is the learned potential's, at the chemical potentials given, and against the pure element for any added atoms. A relaxation has settled once its forces are under 0.12 eV/Å and the next step promises under 0.03 eV, or once they are under 0.35 eV/Å and two steps have gained under 0.03 eV.", "check_against_measurements": {"summary": "This method failed its comparison with measurements on such contacts. Against 47 published barriers of cleanly laid contacts on III–V crystals, nearly all pure metals and two on an antimony-covered face, it was 0.30 eV off (root mean square), and 0.19 eV too low on average. The difference between two contacts on one crystal was 0.22 eV off, which is worse than the 0.17 eV of predicting none, though the difference between two semiconductors under one metal did beat that. These compounds, the ordered alloys and interface energies are unchecked. So these values are this method's, and aren't known to be a real contact's.", "properties": {}}, "notes": ["every interface is clean and at 0 K; the search lets the outer 3 to 4 Å of each crystal mix, which for a reactive metal can take up most or all of the contact, as that may be only 11 Å thick", "the search is short and can miss the lowest arrangement, and the barriers have no image lowering or band bending", "the k-mesh is shifted to leave out the zone's centre, so states at a band's very edge aren't sampled; a negative barrier means that the Fermi level lies in the band, and its size is rough", "VASP supplied the band edges' small steps from the k-mesh to the true extrema, and the spin–orbit shift"], "caution": "Some of these results are doubtful; see the notes after them.", "electron_barrier_eV": 0.59, "hole_barrier_eV": 0.75, "hse06_band_gap_eV": 1.34, "interface_energy_J_per_m2": -0.35, "values_are": "means over the cells", "cells_without_a_result": 0, "barrier_standard_error_eV": 0.14, "barrier_standard_error_is": "from the 0.14 eV by which such a contact's cells usually scatter", "chemical_potentials_against_the_elements_eV": {"In": -0.38, "P": -0.38, "Nb": -2.22, "O": -2.22}, "cells": [{"contact_face": "(100)", "contact_strains_percent": [-1.0, -1.0], "area_angstrom2": 69.7, "formula": "In32Nb40O46P36", "electron_barrier_eV": 0.59, "hole_barrier_eV": 0.75, "interface_energy_J_per_m2": -0.35, "k_mesh": [4, 4, 1], "largest_force_eV_per_angstrom": 0.114, "relaxation_settled": true, "thickest_mixed_layer_angstrom": 1.6, "contact_atoms": 86, "contact_atoms_over_3.6_angstrom_from_the_semiconductors": 66, "structure_from_the_learned_potential": {"lattice_angstrom": [[8.349, 0.0, 0.0], [0.0, 8.349, 0.0], [-0.008, 3.663, 41.646]], "species": ["O", "O", "O", "O", "Nb", "Nb", "Nb", "Nb", "Nb", "Nb", "Nb", "Nb", "O", "O", "Nb", "Nb", "O", "Nb", "Nb", "O", "O", "O", "O", "O", "O", "P", "P", "P", "P", "In", "In", "In", "O", "In", "P", "P", "P", "P", "In", "In", "In", "In", "P", "P", "P", "P", "In", "In", "In", "In", "P", "P", "P", "P", "In", "In", "In", "In", "P", "P", "P", "P", "In", "In", "In", "In", "P", "P", "P", "P", "In", "In", "In", "In", "P", "P", "P", "P", "In", "In", "In", "In", "P", "P", "P", "P", "In", "In", "In", "In", "P", "P", "P", "P", "O", "O", "O", "O", "O", "O", "Nb", "Nb", "Nb", "Nb", "O", "O", "Nb", "Nb", "Nb", "Nb", "Nb", "Nb", "Nb", "Nb", "O", "O", "O", "O", "O", "O", "O", "O", "O", "O", "O", "O", "Nb", "Nb", "Nb", "Nb", "Nb", "Nb", "Nb", "Nb", "Nb", "Nb", "Nb", "Nb", "O", "O", "O", "O", "O", "O", "O", "O", "O", "O", "O", "O", "Nb", "Nb", "Nb", "Nb"], "cartesian_positions_angstrom": [[2.101, 0.501, -16.822], [6.272, 0.5, -16.821], [2.098, 4.671, -16.782], [6.275, 4.672, -16.775], [4.188, 0.416, -16.7], [0.012, 0.569, -16.694], [6.368, 2.586, -16.661], [4.187, 4.764, -16.659], [2.01, 2.586, -16.656], [2.165, 6.762, -16.654], [6.211, 6.762, -16.637], [0.014, 4.593, -16.614], [4.182, 0.526, -14.701], [8.36, 0.462, -14.704], [4.191, 2.6, -14.61], [4.173, 6.81, -14.635], [6.27, 2.568, -14.637], [0.014, 2.522, -14.624], [0.014, 6.758, -14.6], [2.102, 2.567, -14.626], [2.083, 6.761, -14.627], [4.181, 4.677, -14.61], [6.276, 6.768, -14.609], [0.012, 4.663, -14.574], [4.213, 2.286, -12.659], [0.082, 7.507, -11.978], [4.051, 7.441, -11.932], [8.314, 1.405, -11.834], [4.146, 1.309, -11.415], [6.261, 6.852, -10.84], [2.038, 6.622, -10.458], [1.918, 2.005, -10.289], [6.332, 4.842, -10.366], [6.384, 1.75, -10.135], [2.073, 4.32, -9.15], [6.291, 4.002, -9.013], [2.057, 0.056, -8.648], [6.276, 8.092, -8.617], [4.144, 4.212, -7.545], [4.162, 8.346, -7.261], [0.04, 4.219, -7.51], [0.0, 8.324, -7.214], [4.163, 6.201, -5.904], [4.173, 2.164, -5.934], [0.013, 6.189, -5.871], [0.003, 2.157, -5.92], [6.262, 2.087, -4.428], [6.262, 6.262, -4.428], [2.087, 2.087, -4.428], [2.087, 6.262, -4.428], [6.262, 4.174, -2.952], [6.262, 0.0, -2.952], [2.087, 4.174, -2.952], [2.087, 0.0, -2.952], [0.0, 8.349, -1.476], [0.0, 4.174, -1.476], [4.174, 8.349, -1.476], [4.174, 4.174, -1.476], [0.0, 2.087, 0.0], [0.0, 6.262, 0.0], [4.174, 2.087, 0.0], [4.174, 6.262, 0.0], [2.087, 6.262, 1.476], [2.087, 2.087, 1.476], [6.262, 6.262, 1.476], [6.262, 2.087, 1.476], [2.087, 0.0, 2.952], [2.087, 4.174, 2.952], [6.262, 0.0, 2.952], [6.262, 4.174, 2.952], [4.174, 4.174, 4.428], [4.174, 8.349, 4.428], [0.0, 4.174, 4.428], [0.0, 0.0, 4.428], [4.088, 6.261, 5.904], [4.085, 2.087, 5.903], [0.09, 6.261, 5.904], [0.087, 2.086, 5.905], [6.258, 2.088, 7.2], [6.263, 6.263, 7.2], [2.085, 2.089, 7.558], [2.088, 6.264, 7.558], [6.258, 4.175, 8.582], [6.259, 0.001, 8.582], [2.086, 4.175, 9.138], [2.086, 8.349, 9.138], [8.105, 8.348, 10.33], [4.413, 4.171, 10.334], [4.414, 8.348, 10.333], [8.105, 4.177, 10.329], [5.137, 2.085, 11.672], [5.112, 6.26, 11.68], [7.406, 2.088, 11.68], [7.382, 6.262, 11.673], [2.076, 2.076, 14.225], [2.091, 6.251, 14.223], [4.187, 4.172, 14.262], [4.187, 8.333, 14.263], [8.324, 8.347, 14.266], [8.324, 4.159, 14.262], [8.32, 2.084, 14.253], [4.225, 2.08, 14.279], [8.296, 6.255, 14.279], [4.197, 6.255, 14.258], [6.244, 6.247, 14.38], [6.273, 2.072, 14.379], [2.154, 2.077, 16.268], [2.019, 6.25, 16.268], [4.176, 4.097, 16.292], [4.174, 8.398, 16.294], [8.349, 8.271, 16.295], [8.347, 4.224, 16.295], [6.333, 6.251, 16.363], [6.189, 2.076, 16.364], [2.086, 4.164, 16.442], [2.086, 8.339, 16.446], [6.26, 4.164, 16.507], [6.261, 8.339, 16.506], [6.255, 2.077, 18.544], [6.269, 6.254, 18.542], [2.079, 2.078, 18.493], [2.096, 6.254, 18.495], [8.355, 8.34, 18.516], [8.356, 4.163, 18.505], [4.159, 8.339, 18.512], [4.158, 4.167, 18.505], [8.355, 2.075, 18.649], [8.368, 6.252, 18.411], [4.156, 2.078, 18.412], [4.173, 6.253, 18.646], [6.37, 2.076, 20.655], [6.158, 6.25, 20.654], [1.983, 2.076, 20.643], [2.197, 6.251, 20.642], [8.351, 8.442, 20.652], [8.353, 4.056, 20.64], [4.179, 8.229, 20.647], [4.177, 4.268, 20.641], [6.264, 8.338, 20.66], [6.264, 4.164, 20.655], [2.089, 8.338, 20.654], [2.09, 4.164, 20.65], [6.268, 2.073, 22.791], [6.263, 6.259, 22.784], [2.091, 2.073, 22.775], [2.09, 6.259, 22.774], [8.35, 8.345, 22.798], [8.349, 4.169, 22.759], [4.173, 8.335, 22.786], [4.172, 4.16, 22.758], [8.354, 2.073, 22.65], [8.355, 6.265, 22.891], [4.182, 2.068, 22.892], [4.177, 6.253, 22.653]]}, "structure_relaxed_in_r2scan": {"lattice_angstrom": [[8.349, 0.0, 0.0], [0.0, 8.349, 0.0], [-0.01, 3.684, 41.52]], "species": ["O", "O", "O", "O", "Nb", "Nb", "Nb", "Nb", "Nb", "Nb", "Nb", "Nb", "O", "O", "Nb", "Nb", "O", "Nb", "Nb", "O", "O", "O", "O", "O", "O", "P", "P", "P", "P", "In", "In", "In", "O", "In", "P", "P", "P", "P", "In", "In", "In", "In", "P", "P", "P", "P", "In", "In", "In", "In", "P", "P", "P", "P", "In", "In", "In", "In", "P", "P", "P", "P", "In", "In", "In", "In", "P", "P", "P", "P", "In", "In", "In", "In", "P", "P", "P", "P", "In", "In", "In", "In", "P", "P", "P", "P", "In", "In", "In", "In", "P", "P", "P", "P", "O", "O", "O", "O", "O", "O", "Nb", "Nb", "Nb", "Nb", "O", "O", "Nb", "Nb", "Nb", "Nb", "Nb", "Nb", "Nb", "Nb", "O", "O", "O", "O", "O", "O", "O", "O", "O", "O", "O", "O", "Nb", "Nb", "Nb", "Nb", "Nb", "Nb", "Nb", "Nb", "Nb", "Nb", "Nb", "Nb", "O", "O", "O", "O", "O", "O", "O", "O", "O", "O", "O", "O", "Nb", "Nb", "Nb", "Nb"], "cartesian_positions_angstrom": [[2.096, 0.484, -16.803], [6.272, 0.484, -16.8], [2.094, 4.661, -16.781], [6.274, 4.663, -16.776], [4.184, 0.473, -16.676], [0.01, 0.488, -16.664], [6.296, 2.573, -16.654], [4.183, 4.681, -16.645], [2.075, 2.571, -16.655], [2.101, 6.747, -16.64], [6.268, 6.748, -16.629], [0.011, 4.65, -16.613], [4.184, 0.508, -14.684], [8.36, 0.474, -14.687], [4.186, 2.576, -14.622], [4.176, 6.785, -14.618], [6.272, 2.557, -14.638], [0.008, 2.535, -14.605], [0.014, 6.755, -14.612], [2.099, 2.555, -14.636], [2.097, 6.768, -14.623], [4.18, 4.666, -14.609], [6.268, 6.768, -14.609], [0.012, 4.646, -14.577], [4.203, 2.329, -12.632], [0.077, 7.501, -12.018], [4.082, 7.433, -11.958], [8.343, 1.434, -11.891], [4.16, 1.315, -11.429], [6.276, 6.832, -10.836], [2.046, 6.64, -10.495], [1.931, 2.005, -10.279], [6.328, 4.819, -10.378], [6.414, 1.738, -10.18], [2.065, 4.339, -9.164], [6.288, 3.976, -9.036], [2.055, 0.047, -8.66], [6.284, 8.094, -8.636], [4.143, 4.213, -7.559], [4.166, 8.352, -7.274], [0.032, 4.221, -7.523], [0.005, 8.321, -7.215], [4.163, 6.206, -5.908], [4.173, 2.17, -5.938], [0.01, 6.186, -5.868], [0.001, 2.163, -5.925], [6.262, 2.087, -4.428], [6.262, 6.262, -4.428], [2.087, 2.087, -4.428], [2.087, 6.262, -4.428], [6.262, 4.174, -2.952], [6.262, 0.0, -2.952], [2.087, 4.174, -2.952], [2.087, 0.0, -2.952], [0.0, 8.349, -1.476], [0.0, 4.174, -1.476], [4.174, 8.349, -1.476], [4.174, 4.174, -1.476], [0.0, 2.087, 0.0], [0.0, 6.262, 0.0], [4.174, 2.087, 0.0], [4.174, 6.262, 0.0], [2.087, 6.262, 1.476], [2.087, 2.087, 1.476], [6.262, 6.262, 1.476], [6.262, 2.087, 1.476], [2.087, 0.0, 2.952], [2.087, 4.174, 2.952], [6.262, 0.0, 2.952], [6.262, 4.174, 2.952], [4.174, 4.174, 4.428], [4.174, 8.349, 4.428], [0.0, 4.174, 4.428], [0.0, 0.0, 4.428], [4.09, 6.262, 5.907], [4.09, 2.087, 5.907], [0.084, 6.262, 5.908], [0.085, 2.087, 5.907], [6.262, 2.087, 7.216], [6.261, 6.261, 7.216], [2.087, 2.087, 7.559], [2.088, 6.261, 7.559], [6.262, 4.174, 8.609], [6.262, -0.0, 8.608], [2.086, 4.174, 9.132], [2.086, 8.348, 9.131], [8.116, 8.348, 10.337], [4.407, 4.174, 10.337], [4.407, 8.348, 10.336], [8.116, 4.173, 10.338], [5.116, 2.086, 11.71], [5.112, 6.262, 11.711], [7.41, 2.085, 11.714], [7.408, 6.261, 11.711], [2.089, 2.082, 14.239], [2.086, 6.258, 14.236], [4.198, 4.171, 14.266], [4.198, 8.343, 14.266], [8.323, 8.345, 14.271], [8.324, 4.17, 14.268], [8.32, 2.084, 14.262], [4.198, 2.083, 14.257], [8.323, 6.259, 14.259], [4.202, 6.258, 14.258], [6.26, 6.256, 14.368], [6.261, 2.082, 14.371], [2.091, 2.082, 16.283], [2.081, 6.259, 16.28], [4.175, 4.164, 16.287], [4.175, 8.348, 16.287], [8.348, 8.34, 16.292], [8.348, 4.172, 16.288], [6.264, 6.258, 16.337], [6.256, 2.083, 16.338], [2.087, 4.17, 16.423], [2.087, 8.345, 16.425], [6.261, 4.17, 16.458], [6.261, 8.345, 16.459], [6.261, 2.081, 18.504], [6.262, 6.258, 18.499], [2.085, 2.082, 18.474], [2.089, 6.258, 18.47], [8.352, 8.345, 18.485], [8.352, 4.169, 18.477], [4.17, 8.345, 18.481], [4.169, 4.17, 18.475], [8.356, 2.084, 18.501], [8.36, 6.256, 18.492], [4.163, 2.083, 18.493], [4.167, 6.257, 18.51], [6.261, 2.083, 20.596], [6.256, 6.257, 20.589], [2.088, 2.083, 20.582], [2.091, 6.257, 20.576], [8.348, 8.343, 20.592], [8.348, 4.17, 20.583], [4.174, 8.34, 20.588], [4.174, 4.174, 20.577], [6.261, 8.344, 20.588], [6.261, 4.17, 20.586], [2.087, 8.344, 20.585], [2.087, 4.17, 20.583], [6.262, 2.08, 22.7], [6.261, 6.26, 22.689], [2.086, 2.08, 22.687], [2.086, 6.259, 22.68], [8.35, 8.345, 22.703], [8.35, 4.169, 22.678], [4.173, 8.343, 22.692], [4.173, 4.169, 22.675], [8.347, 2.076, 22.662], [8.348, 6.265, 22.682], [4.176, 2.076, 22.679], [4.175, 6.261, 22.66]]}}], "notes_on_the_results": {"notes": ["in cell 1 the two interfaces together are rich in the semiconductor's anions, as the search could choose among a face's endings and add atoms; a real contact with fewer to draw on could have another barrier", "the chemical potentials given are in the middle of the range that the two crystals allow; the search could add or remove atoms at those, as if from a reservoir, and the interface energy includes what that gained; had the two crystals been their only source, with pure elements left over, the same cells would give about 1.4 J/m², or less if those elements reacted in turn", "in its cell the two crystals have mixed, so the interface isn't abrupt: the barrier there is that of the mixed layer found, and not of the contact's own crystal and face, and the interface energy includes the heat of that reaction, as far as this thin cell and short search let it go"]}, "run_times": ["structure search with the learned potential PET-MAD, 3 runs (149 to 195 atoms): 643 to 980 s each on 16 vCPUs (AMD EPYC, Intel Xeon).", "r²SCAN relaxation in our DFT code (154 atoms): 591 s on 16 vCPUs (Intel Xeon).", "r²SCAN single point in our DFT code (154 atoms): 705 s on 16 vCPUs (AMD EPYC)."]}